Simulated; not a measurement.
{"formula": "V2W", "space_group": "P-3m1", "property": "relaxed structure and formation energy", "method": {"name": "r²SCAN", "program": "dft", "known_error": "On magnetic metals in our tests, it missed measured formation enthalpies by 0.08 eV per atom and volumes by 2% on average. Its competing phases and elements may have used one too. Put on one zero, their energies agreed within 0.13 meV per atom in nine of ten, but about one magnetic run in fifty ended in another state."}, "notes": ["A learned potential took the relaxation's first steps, and DFT finished it. No distortion of lower symmetry was looked for, except any that an order of spins or orbitals brings, so the crystal may be unstable against one.", "The values with spin–orbit coupling rest on a further run, with no atom moved and the spins started along c. All the others leave it out.", "The hull is built from a list of measured and predicted phases of these elements, in the same method. Most of those were relaxed by a learned potential and then loosely by DFT, which in a few left the potential's cell as it was.", "In our tests the cohesive energies of 22 transition metals missed by 0.4 eV per atom on average, and a compound carries its elements' errors in proportion.", "The states at the Fermi level are averaged over about 0.1 eV.", "The formation energy is relative to bcc V and bcc W."], "caution": "Some of these results are doubtful; see the notes after them.", "values": {"formation_energy_eV_per_atom": -0.06, "energy_above_hull_meV_per_atom": 0, "cohesive_energy_eV_per_atom": 5.83, "band_gap_eV": 0.0, "states_at_fermi_level_per_eV_per_atom": 1.12, "unenhanced_sommerfeld_coefficient_mJ_per_K2_per_mol_of_atoms": 2.65, "density_g_per_cm3": 11.18, "volume_Å3_per_atom": 14.15, "magnetic_order": "ferromagnetic", "kind_of_order_is_decided_in_this_method": false, "net_moment_μB_per_formula_unit": 0.37, "formation_energy_with_spin_orbit_eV_per_atom": -0.051, "band_gap_with_spin_orbit_eV": 0.0, "states_at_fermi_level_with_spin_orbit_per_eV_per_atom": 1.15, "dimensions_of_bonding": 3, "is_polar": false, "nearest_neighbours_Å": {"V–W": 2.62}, "neighbours": {"V": "6 W (3 at 2.62 and 3 at 3.06 Å) and 8 V (3 at 2.64, 2 at 2.69 and 3 at 3.02 Å)", "W": "12 V (6 at 2.62 and 6 at 3.06 Å) and 2 W at 2.69 Å"}, "lowest_mixture_of_other_formulas": [{"formula": "VW", "space_group": "Imma", "share_of_atoms": 0.583, "formation_energy_eV_per_atom": -0.083, "structure_is_from": "OQMD"}, {"formula": "V9W", "space_group": "P2_1/m", "share_of_atoms": 0.417, "formation_energy_eV_per_atom": -0.027, "structure_is_by_analogy": true}], "energy_above_that_mixture_meV_per_atom": 0}, "structure": {"cell": {"a": 4.269, "c": 2.689}, "sites": [["V", "2d", "1/3", "2/3", 0.3256], ["W", "1a", 0, 0, 0]], "relaxed_in": "r²SCAN", "before_relaxation": {"source": "a calculated one from the Alexandria database", "space_group": "P-3m1", "cell": {"a": 4.297, "c": 2.7}, "sites": [["V", "2d", "1/3", "2/3", 0.3289], ["W", "1a", 0, 0, 0]]}}, "notes_on_the_results": {"notes": ["Learned potentials relaxed some other structures of this formula and put them higher, and DFT didn't calculate them, so one may still be lower. The nearest is in space group Fd-3m, and is estimated to lie about 20 meV per atom higher.", "The relaxed crystal is itself among the listed phases, one from Alexandria.", "The magnetic order is undecided, since the lowest states are too close to rank with confidence. DFT often gives a metal weak moments that the real one lacks, so this one's may not be real."]}, "run_times": {"relaxation_and_ground_state": ["The learned potential PET-OMat, first guess at the structure, which DFT may not use (3 atoms): 10 s on 4 vCPUs (AMD EPYC).", "r²SCAN single point, 11 runs: from 6 s (3 atoms, 243 k-points, spin-polarised) to 12 s (6 atoms, 486 k-points, spin-polarised, light settings) on 4 vCPUs (AMD EPYC), summing to 1.7 min.", "r²SCAN single point, 4 runs (spin-polarised, light settings): from 11 s to 26 s (both of those: 6 atoms, 750 k-points) on 16 vCPUs (AMD EPYC), summing to 77 s.", "r²SCAN relaxation (3 atoms, 1,050 k-points, spin-polarised, 6 steps): 9 s on 4 vCPUs (AMD EPYC).", "r²SCAN relaxation, 2 runs (3 atoms, 6,075 k-points): 9 s (6 steps) and 34 s (spin-polarised, 7 steps) on 16 vCPUs (AMD EPYC).", "r²SCAN single point (6 atoms, 720 k-points, spin-polarised, light settings): 25 s on 16 vCPUs (AMD EPYC).", "r²SCAN single point with band energies (3 atoms, 6,075 k-points, bands at 480 k-points, spin-polarised): 12 s on 16 vCPUs (AMD EPYC).", "r²SCAN single point with density of states (3 atoms, 4,032 k-points, spin-polarised): 7 s on 16 vCPUs (AMD EPYC).", "r²SCAN+SOC single point with density of states (3 atoms, 4,032 k-points): 84 s on 16 vCPUs (AMD EPYC).", "Together these used 74 vCPU-minutes."]}}